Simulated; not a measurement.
{"formula": "Ca3ZnON2", "space_group": "P4/mmm", "property": "lattice thermal conductivity", "of": {"temperature_K": 300}, "method": {"name": "the phonons' Boltzmann equation with three-phonon, four-phonon and isotope scattering, and wave-like tunnelling between branches, on forces from r²SCAN", "program": "The DFT code, phono3py 4.13 and FourPhonon 1.3, with our own scripts for the force constants", "known_error": "In our test of r²SCAN near 300 K on 44 crystals that are bonded in three dimensions, it lay typically 13% above single crystals' measured values and 50% above polycrystals', and one in ten was off by a factor of 2."}, "notes": ["The crystal is taken as perfectly ordered, and any mixing of its elements on one kind of site, as in a solid solution, would usually lower the conductivity, and greatly if their masses differ widely.", "The conductivity is a mean over directions, for the perfect lattice as it is at 0 K, whether or not that survives to this temperature.", "The force constants were fitted to the forces in 98 randomly displaced supercells, with Born charges found by perturbation theory with r²SCAN.", "The strongest bonds set the cubic forces' share, which says little of a loosely held atom.", "The carriers' medians are weighted by the heat that each mode carries, and that of the free path needn't be the product of the other two. These medians follow whichever modes still carry the heat, so more scattering can raise them.", "Branches are counted from the lowest at each wavevector.", "The phonons' mesh has 1,575 wavevectors, and a listed mode's share of the heat is that of all its equivalent wavevectors together. The modes nearest Γ also stand for the longer waves that the mesh misses, so their shares, and those of the lowest frequencies, depend on the mesh.", "Tunnelling between branches is in the conductivity, and is left out of the shares of the heat and of the medians.", "An element's sites are numbered in the order in which the structure lists them.", "Wavevectors q are in the reciprocal axes of the conventional cell."], "values": {"conductivity_W_per_m_K": 9.3, "conductivity_by_axis_W_per_m_K": {"a": 9.2, "b": 9.2, "c": 9.6}, "isotopically_pure_conductivity_W_per_m_K": 9.7, "conductivity_in_100_nm_grains_W_per_m_K": 6.1, "conductivity_by_axis_within_one_100_nm_grain_W_per_m_K": {"a": 6.0, "b": 6.0, "c": 6.3}, "frequency_below_which_heat_is_carried_in_100_nm_grains_cm-1": {"50%": 117, "90%": 320}, "percent_of_heat_by_the_lowest_three_branches_in_100_nm_grains": 51, "lattice_thermal_diffusivity_mm2_per_s": 4.1, "isochoric_heat_capacity_MJ_per_m3_K": 2.26, "heat_carriers": {"median_free_path_nm": 32, "median_speed_km_per_s": 3.5, "median_lifetime_ps": 8.2, "percent_of_heat_capacity_that_carries_half_the_heat": 1.4}, "frequency_below_which_heat_is_carried_cm-1": {"50%": 91, "90%": 275}, "percent_of_heat_by_frequency_cm-1": {"0 to 50": 27, "50 to 100": 30, "100 to 150": 17, "150 to 200": 7, "200 to 250": 7, "250 to 300": 4, "300 to 350": 3, "350 to 400": 2, "over 400": 3}, "percent_of_heat_by_branch": {"1": 30, "2": 20, "3": 16, "4": 6, "5": 5, "6": 2, "7 to 21": 21}, "modes_that_carry_the_most_heat": [{"branch": 1, "at": "q = (1/15, 1/15, 1/7)", "equivalent_wavevectors": 8, "frequency_cm-1": 43, "speed_km_per_s": 4.0, "lifetime_ps": 89, "percent_of_heat": 4.5}, {"branch": 1, "at": "q = (1/15, 0, 0)", "equivalent_wavevectors": 4, "frequency_cm-1": 21, "speed_km_per_s": 3.5, "lifetime_ps": 170, "percent_of_heat": 4.4}, {"branch": 2, "at": "q = (1/15, 1/15, 0)", "equivalent_wavevectors": 4, "frequency_cm-1": 38, "speed_km_per_s": 4.1, "lifetime_ps": 140, "percent_of_heat": 3.9}, {"branch": 3, "at": "q = (1/15, 0, 1/7)", "equivalent_wavevectors": 8, "frequency_cm-1": 57, "speed_km_per_s": 6.9, "lifetime_ps": 18, "percent_of_heat": 2.9}, {"branch": 1, "at": "q = (0, 0, 1/7)", "equivalent_wavevectors": 2, "frequency_cm-1": 19, "speed_km_per_s": 3.4, "lifetime_ps": 220, "percent_of_heat": 2.1}, {"branch": 2, "at": "q = (0, 0, 1/7)", "equivalent_wavevectors": 2, "frequency_cm-1": 19, "speed_km_per_s": 3.4, "lifetime_ps": 220, "percent_of_heat": 2.1}, {"branch": 3, "at": "q = (1/15, 0, 0)", "equivalent_wavevectors": 4, "frequency_cm-1": 43, "speed_km_per_s": 6.6, "lifetime_ps": 20, "percent_of_heat": 1.8}, {"branch": 1, "at": "q = (1/15, 1/15, 2/7)", "equivalent_wavevectors": 8, "frequency_cm-1": 55, "speed_km_per_s": 4.0, "lifetime_ps": 38, "percent_of_heat": 1.6}], "heat_capacity_weighted_anharmonic_linewidth_percent_of_frequency": 1.7, "cubic_forces_at_classical_thermal_displacements_percent_of_harmonic": 18, "four_phonon_percent_of_heat_carrying_phonons_scattering": 8, "tunnelling_percent_of_conductivity": 3}, "structure": {"cell": {"a": 3.526, "c": 8.598}, "sites": [["Ca", "1a", 0, 0, 0], ["Ca", "2h", 0.5, 0.5, 0.266], ["Zn", "1b", 0, 0, 0.5], ["O", "1c", 0.5, 0.5, 0], ["N", "2g", 0, 0, 0.2879]], "relaxed_in": "r²SCAN", "starting_structure": "a calculated one from the Alexandria database"}, "ground_state": {"method": "r²SCAN", "program": "dft", "energy_above_hull_meV_per_atom": 11, "magnetic_order": "none"}, "notes_on_the_results": {"notes": ["The conductivity would be 11% higher without four-phonon scattering, and 1% lower in the relaxation-time approximation.", "Our own correction for the longest sound waves, which phono3py's mesh samples poorly, gives 10% of the conductivity.", "The grains' walls are taken to scatter every phonon. The conductivity in grains includes 0.24 W/(m K) of tunnelling, which was calculated again with the walls' scattering added to the modes' widths. The values by axis within one grain include tunnelling.", "By the fitted force constants, the lowest optical mode at Γ is 131 cm⁻¹, moving the atoms mostly perpendicular to c, with 73% of its kinetic energy on Ca (73% on Ca2) and 27% on N; and the lowest mode of the waves that double the cell, at Z, is 57 cm⁻¹, moving the atoms mostly perpendicular to c, with 73% of its kinetic energy on Ca (43% on Ca2 and 30% on Ca1), 16% on N and 11% on O. A mode can be low because its atoms are heavy, so these shares needn't show which atom is held most loosely.", "A separate calculation of its harmonic spectrum, by frozen waves, found no imaginary mode at its own wavevectors.", "The remaining notes are on the crystal's structure and ground state.", "At its size, the gap in r²SCAN is typically 20 to 40% too narrow, by our tests, and can be under half the real one."]}, "run_times": {"this_property": ["Drawing of randomly displaced supercells: 1 s on 4 vCPUs (AMD EPYC).", "r²SCAN single point, 88 runs: from 8 s (21 atoms, 16 k-points) to 20 s (28 atoms, 15 k-points) on 4 vCPUs (AMD EPYC), summing to 22 min.", "r²SCAN single point, 14 runs: from 5 s (21 atoms, 45 k-points) to 20 s (35 atoms, 42 k-points) on 16 vCPUs (AMD EPYC), summing to 2.4 min.", "r²SCAN DFPT permittivity and Born charges with their ground state (7 atoms, 128 k-points, further k-points of its own for the field's response): 23 s on 4 vCPUs (AMD EPYC).", "phono3py and FourPhonon, phonon Boltzmann transport with three-phonon scattering and randomly sampled four-phonon processes, after a fit of force constants to given forces (7 atoms, 1,575 three-phonon q-points): 3.4 min on 16 vCPUs (Intel Xeon).", "Together these used 3.1 vCPU-hours."]}}